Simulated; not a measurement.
{"formula": "Sr4Ca4Mn7TiO24", "space_group": "Cm", "property": "band gap", "method": {"name": "HSE06, without phonons or spin–orbit coupling", "program": "dft", "known_error": "In our tests on 44 magnetic insulators of 3d metals, HSE06 missed the measured gap, mostly an edge of absorption, by 0.7 eV on average, and was usually too wide."}, "notes": ["Coordinates of k are in the reciprocal axes of the conventional cell.", "The remaining notes are on the crystal's structure and ground state.", "r²SCAN+U can choose the wrong magnetic order, or give one to a crystal that really has none."], "caution": "The crystal's structure or ground state is in some doubt; see the notes after the results.", "values": {"band_gap_eV": 2.07, "gap_type": "direct", "valence_top_at": "Γ", "conduction_bottom_at": "Γ", "least_direct_gap_eV": 2.07, "sizes_of_the_largest_moments_within_atomic_spheres_μB": {"Mn": 2.56}}, "structure": {"cell": {"a": 10.749, "b": 10.666, "c": 7.522, "beta": 90.02}, "sites": [["Sr", "2a", 0, 0, 0], ["Sr", "2a", 0.5016, 0, 0.4972], ["Sr", "4b", 0.2523, 0.2518, 0], ["Ca", "2a", 0.0018, 0, 0.4973], ["Ca", "2a", 0.4974, 0, 0.9998], ["Ca", "4b", 0.249, 0.2534, 0.4977], ["Mn", "2a", 0.2514, 0, 0.2506], ["Mn", "2a", 0.7512, 0, 0.251], ["Mn", "2a", 0.7513, 0, 0.7467], ["Mn", "4b", 0.0008, 0.25, 0.2509], ["Mn", "4b", 0.5008, 0.25, 0.7466], ["Ti", "2a", 0.2512, 0, 0.7459], ["O", "2a", 0.2734, 0, 0.4945], ["O", "2a", 0.2294, 0, 0.0032], ["O", "2a", 0.7205, 0, -0.0009], ["O", "2a", 0.781, 0, 0.4987], ["O", "4b", 0.0238, 0.2513, -0.0005], ["O", "4b", 0.1265, 0.1253, 0.2842], ["O", "4b", 0.1242, 0.1271, 0.7182], ["O", "4b", 0.1298, 0.372, 0.7173], ["O", "4b", 0.13, 0.3719, 0.2798], ["O", "4b", 0.38, 0.1222, 0.2208], ["O", "4b", 0.3765, 0.3754, 0.7718], ["O", "4b", 0.3767, 0.3754, 0.2267], ["O", "4b", 0.3812, 0.1245, 0.7728], ["O", "4b", 0.4692, 0.251, 0.4983]], "relaxed_in": "r²SCAN+U (U = 1.7 eV on Mn and 1.4 eV on Ti)", "starting_structure": "a calculated one from the Alexandria database"}, "ground_state": {"method": "r²SCAN+U", "program": "dft", "energy_above_hull_meV_per_atom": 38, "band_gap_eV": 1.04, "magnetic_order": "ferrimagnetic", "kind_of_order_is_decided_in_this_method": false}, "notes_on_the_results": {"notes": ["Both edges belong to the minority spin.", "The valence bands are as high at the zone-boundary point k = (0, 0, 0.5), to within 0.01 eV.", "The remaining notes are on the crystal's structure and ground state.", "The crystal's relaxation moved far from the starting structure.", "The magnetic order is undecided, since the lowest states are too close to rank with confidence.", "In rougher runs, whose k-points may differ, another magnetic order lies only 1.3 meV per Mn above the one that is given, and has a gap in r²SCAN+U that is about 0.3 eV narrower."]}, "run_times": {"this_property": ["HSE06 single point (40 atoms, 16 k-points, spin-polarised): 2.8 min on 16 vCPUs (Intel Xeon)."]}}